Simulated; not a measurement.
{"formula": "Lu(CH3ON)2(HCO2)3", "space_group": "C2", "property": "large polarons", "method": {"name": "r²SCAN, by Fröhlich's model and Feynman's solution of it, from the band masses, the Born charges and the vibrations at Γ", "program": "dft", "known_error": "In our tests on six simple semiconductors and halides, the electrons' coupling lay within 20% of the value that follows from measurements in five (listed by Devreese, arXiv:cond-mat/0004497) and was half of it in CuCl (whose measured phonon we took from memory), and holes, edges of d or f bands and compounds of Pb, Bi or Po weren't tested."}, "notes": ["Masses are in electron masses, at the polar phonons' energy from each band edge, and α is the Fröhlich coupling. The model leaves out short-range forces, which can trap a carrier whatever its α.", "Here k is in the reciprocal vectors of the cell that is given.", "The remaining notes are on the crystal's structure and ground state.", "Another structure of this formula may hold other molecules, as an isomer does, and then isn't a form of the same compound.", "The gap in r²SCAN is typically 20 to 30% too narrow, by our tests."], "caution": "The crystal's structure or ground state is in some doubt; see the notes after the results.", "structure": {"cell": {"a": 11.142, "b": 7.02, "c": 6.472, "beta": 108.87}, "sites": [["N", "4c", 0.151, 0, 0.9665], ["H", "2a", 0, 0.3938, 0], ["H", "4c", 0.0089, 0.0236, 0.6787], ["H", "4c", 0.1245, 0.8623, 0.9706], ["H", "4c", 0.1867, 0.8456, 0.3822], ["H", "4c", 0.2208, 0.0586, 0.094], ["Lu", "2b", 0, 0.4818, 0.5], ["C", "2a", 0, 0.5492, 0], ["C", "4c", 0.0873, 0.1008, 0.7954], ["C", "4c", 0.2378, 0.7782, 0.5399], ["O", "4c", 0.0037, 0.6335, 0.83], ["O", "4c", 0.111, 0.2695, 0.7627], ["O", "4c", 0.1478, 0.3156, 0.3708], ["O", "4c", 0.1743, 0.6672, 0.6187]], "relaxed_in": "r²SCAN", "starting_structure": "a measured one from the Crystallography Open Database"}, "values": {"electron_frohlich_coupling": 13.2, "electron_polaron_binding_meV": null, "electron_polaron_mass_m_e": null, "hole_frohlich_coupling": 8.2, "hole_polaron_binding_meV": null, "hole_polaron_mass_m_e": null, "mean_longitudinal_polar_phonon_meV": 45}, "ground_state": {"method": "r²SCAN", "program": "dft", "energy_above_hull_meV_per_atom": 119, "magnetic_order": "none"}, "notes_on_the_results": {"notes": ["ε∞ is 2.59 and ε₀ is 6.24, and 1/ε∞ − 1/ε₀, as a mean over directions, is 0.225. The longitudinal polar modes that screen most lie between 25 and 206 meV. One mean stands for them only roughly.", "Electrons, at a point near k = (0.02, 0.52, 0.49): the conductivity mass is 7.8, and α uses ⟨√m⟩² = 9.4. Summed over the polar modes, α is 13.21, and with a mean phonon of 45 meV the length √(ħ/2mω) is 3.0 Å. The polaron is bound by 972 meV, and its mass is 5900. With the band's anisotropy, the coupling adds to the polaron's mass, to first order, as α = 18.84 would in a round band. By direction and band, the masses run from about 2.6 to 46 or more, so one mass stands for them only roughly. The polaron's binding and mass count as no value, since so strongly coupled a carrier may well trap itself and hop, which a large polaron's model doesn't describe. Many carriers would lie further from the edge than the band was followed, so the conductivity mass and the polaron's mass are rough.", "Holes, at the zone-boundary point k = (1, 0, −0.5): the conductivity mass is 3.6, and α uses ⟨√m⟩² = 3.7. Summed over the polar modes, α is 8.20, and with a mean phonon of 46 meV the length √(ħ/2mω) is 4.8 Å. The polaron is bound by 457 meV, and its mass is 160. With the band's anisotropy, the coupling adds to the polaron's mass, to first order, as α = 9.52 would in a round band. By direction and band, the masses run from about 1.7 to 8.3 or more, so one mass stands for them only roughly. The polaron's binding and mass count as no value, since so strongly coupled a carrier may well trap itself and hop, which a large polaron's model doesn't describe.", "Each band within 0.12 eV of an edge is calculated out to 0.4 Å⁻¹ from it, and interpolated smoothly between the calculated directions. The conductivity mass is from the carriers' mean squared speed in those bands, by Boltzmann's weights. Their kT is set to two fifths of the phonons' energy, so that a parabolic band's current would be carried at that energy.", "For the coupling and the range of masses, a band is taken as a parabola in each direction, which understates α and the polaron's mass where it flattens further out. Where it doesn't reach the phonons' energy, the parabola is fitted where it comes nearest to that, and is rough. In the coupling, a split-off band counts by its Boltzmann factor at 300 K, or is left out if it's over 0.04 eV away and flat in some direction. A polaron's mass is the conductivity mass times the factor that Feynman's whole solution gives for the ellipsoid that best fits its band.", "The remaining notes are on the crystal's structure and ground state.", "Another structure of this formula, a measured one (COD 4512642) in space group C222_1, lies 7 meV per atom below the crystal."]}, "run_times": {"this_property": ["r²SCAN DFPT Γ-point phonons, permittivity and Born charges with their ground state (25 atoms, 48 k-points, further k-points of its own for the field's response): 75 s on 16 vCPUs (Intel Xeon).", "r²SCAN single point with band energies, 2 runs (25 atoms, 48 k-points): 24 s (bands at 105 k-points) and 68 s (bands at 393 k-points) on 16 vCPUs (Intel Xeon).", "r²SCAN single point with band energies (25 atoms, 48 k-points, bands at 1 k-point): 23 s on 4 vCPUs (Intel Xeon).", "Together these used 46 vCPU-minutes."]}}